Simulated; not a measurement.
{"formula": "Zr3VRu4", "space_group": "P4/mmm", "property": "Mössbauer parameters", "of": {"nucleus": "99Ru"}, "method": {"name": "r²SCAN", "program": "dft", "known_error": "In our tests its isomer shifts missed 11 measured ones by 0.06 mm/s on average, of a range of 1.9."}, "notes": ["The parameters are for atoms at rest. Velocities are for the γ ray of 89.4 keV. The coupling is eQVzz, for the excited level's tabulated quadrupole moment Q of +231 mb (Stone, IAEA, INDC(NDS)-0833, 2021). A site's number counts its element's sites in the structure's order.", "The hyperfine field rests on the calculated magnetic order, leaves out its orbital and dipolar parts, which can be as large, and isn't given as a value. In our tests on two oxides, with parallel spins, it was 0.9 and 2.9 times the measured one.", "The isomer shift is against Ru metal, from the density at the nucleus by a straight line that is fitted to the measured shifts of 11 sites. Four of those are complex ions, which we calculated in salts of our own choice. We haven't compared this nucleus's calculated couplings with measured ones.", "The gradients are those of the magnetic state, whose order, uneven filling of the orbitals or slight distortion can give a site a gradient or an asymmetry that the structure's symmetry forbids.", "The remaining notes are on the crystal's structure and ground state.", "r²SCAN can give a metal moments that are too large, or that the real one lacks, and can choose the wrong order."], "values": {"sites": {"Ru1": {"isomer_shift_mm_per_s": -0.02, "quadrupole_coupling_mm_per_s": 0.18, "Vzz_1e21_V_per_m2": 2.26, "asymmetry": 0.05, "Vzz_axis": "along c", "contact_hyperfine_field_T": null}, "Ru2": {"isomer_shift_mm_per_s": -0.04, "quadrupole_coupling_mm_per_s": -0.5, "Vzz_1e21_V_per_m2": -6.41, "asymmetry": 0.02, "Vzz_axis": "along c (towards a neighbouring Ru)", "contact_hyperfine_field_T": null}}, "mean_isomer_shift_mm_per_s": -0.03}, "structure": {"cell": {"a": 3.214, "c": 12.686}, "sites": [["Zr", "1a", 0, 0, 0], ["Zr", "2g", 0, 0, 0.2602], ["V", "1b", 0, 0, 0.5], ["Ru", "2h", 0.5, 0.5, 0.1291], ["Ru", "2h", 0.5, 0.5, 0.3884]], "relaxed_in": "r²SCAN", "starting_structure": "a calculated one from the Alexandria database"}, "ground_state": {"method": "r²SCAN", "program": "dft", "energy_above_hull_meV_per_atom": 63, "magnetic_order": "antiferromagnetic"}, "notes_on_the_results": {"notes": ["At Ru1 the calculation gives a contact hyperfine field of zero.", "At Ru2 the calculation gives a contact hyperfine field of zero.", "By Löwdin's projections, Ru1's d orbitals hold 7.43 electrons, and dxy + dx²−y² − (dxz + dyz)/2 − dz² is +0.01, with z along the axis of Vzz; Ru2's d orbitals hold 7.42 electrons, and dxy + dx²−y² − (dxz + dyz)/2 − dz² is −0.10, with z along the axis of Vzz. These counts move charge from anions to cations, so they compare only between sites with like neighbours, and to about 0.03 electron. A positive imbalance makes Vzz more positive, but uneven p orbitals, which aren't counted, often outweigh it."]}, "run_times": {"this_property": ["r²SCAN single point with electric field gradients, 2 runs (16 atoms, spin-polarised): 45 s (320 k-points) and 76 s (768 k-points) on 16 vCPUs (Intel Xeon).", "r²SCAN single point (16 atoms, 320 k-points, spin-polarised): 78 s on 16 vCPUs (Intel Xeon).", "Together these used 53 vCPU-minutes."]}}